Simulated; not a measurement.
{"formula": "Ti3Ni2Zn3", "space_group": "P-62m", "property": "relaxed structure and formation energy", "method": {"name": "r²SCAN", "program": "dft", "known_error": "On alloys and other crystals with few anions or none in our tests, it missed measured formation enthalpies by 0.05 eV per atom and volumes by 1.5% on average. Its competing phases and elements may have used one too. Put on one zero, their energies agreed within 0.13 meV per atom in nine of ten, but about one magnetic run in fifty ended in another state."}, "notes": ["A learned potential took the relaxation's first steps, and DFT finished it. No distortion of lower symmetry was looked for, except any that an order of spins or orbitals brings, so the crystal may be unstable against one.", "The hull is built from a list of measured and predicted phases of these elements, in the same method. Most of those were relaxed by a learned potential and then loosely by DFT, which in a few left the potential's cell as it was.", "In our tests the cohesive energies of 22 transition metals missed by 0.4 eV per atom on average, and a compound carries its elements' errors in proportion.", "The states at the Fermi level are averaged over about 0.1 eV.", "The formation energy is relative to ω-Ti (lower in r²SCAN than its usual form), ferromagnetic fcc Ni and hcp Zn.", "Our list of phases has no other structure of this formula, so none was compared."], "values": {"formation_energy_eV_per_atom": -0.309, "energy_above_hull_meV_per_atom": 48, "cohesive_energy_eV_per_atom": 3.78, "band_gap_eV": 0.0, "states_at_fermi_level_per_eV_per_atom": 0.72, "unenhanced_sommerfeld_coefficient_mJ_per_K2_per_mol_of_atoms": 1.7, "density_g_per_cm3": 6.65, "volume_Å3_per_atom": 14.26, "magnetic_order": "none", "dimensions_of_bonding": 3, "is_polar": false, "nearest_neighbours_Å": {"Ti–Ni": 2.49, "Ni–Zn": 2.6}, "neighbours": {"Ti": "4 Ni at 2.49 Å, 6 Zn (2 at 2.76 and 4 at 2.84 Å) and 2 Ti at 3.04 Å", "Ni": "6 Ti at 2.49 Å and 3 Zn at 2.60 Å", "Zn": "2 Ni at 2.60 Å, 4 Zn (2 at 2.62 and 2 at 3.04 Å) and 6 Ti (2 at 2.76 and 4 at 2.84 Å)"}, "shortest_distances_of_other_pairs_Å": {"Ni–Ni": 3.04}, "lowest_mixture_of_other_formulas": [{"formula": "TiNiZn", "space_group": "Cmcm", "share_of_atoms": 0.562, "formation_energy_eV_per_atom": -0.384, "structure_is_from": "Alexandria"}, {"formula": "Ti5Ni2Zn4", "space_group": "Pbam", "share_of_atoms": 0.344, "formation_energy_eV_per_atom": -0.33, "structure_is_from": "Alexandria"}, {"formula": "TiZn2", "space_group": "P6_3/mmc", "share_of_atoms": 0.094, "formation_energy_eV_per_atom": -0.29, "structure_is_from": "the Materials Project"}], "energy_above_that_mixture_meV_per_atom": 48}, "structure": {"cell": {"a": 6.583, "c": 3.04}, "sites": [["Ti", "3f", 0.4212, 0, 0], ["Ni", "2d", "1/3", "2/3", 0.5], ["Zn", "3g", 0.7703, 0, 0.5]], "relaxed_in": "r²SCAN", "before_relaxation": {"source": "a calculated one from the Alexandria database", "space_group": "P-62m", "cell": {"a": 6.661, "c": 3.054}, "sites": [["Ti", "3f", 0.4212, 0, 0], ["Ni", "2d", "1/3", "2/3", 0.5], ["Zn", "3g", 0.7701, 0, 0.5]]}}, "notes_on_the_results": {"notes": ["The relaxed crystal is itself among the listed phases, one from Alexandria.", "No lower state came from starting with parallel or opposed spins."]}, "run_times": {"relaxation_and_ground_state": ["The learned potential PET-OMat, first guess at the structure, which DFT may not use (8 atoms): 8 s on 4 vCPUs (AMD EPYC).", "r²SCAN single point, 16 runs: from 10 s (8 atoms, 432 k-points, light settings) to 2.2 min (16 atoms, 216 k-points, spin-polarised, light settings) on 4 vCPUs, summing to 9.1 min.", "r²SCAN single point (16 atoms, 162 k-points, spin-polarised, light settings): 13 s on 16 vCPUs (AMD EPYC).", "r²SCAN relaxation (8 atoms, 432 k-points, 6 steps): 16 s on 4 vCPUs (AMD EPYC 9R45).", "r²SCAN single point with band energies (8 atoms, 468 k-points, bands at 176 k-points): 26 s on 4 vCPUs (Intel Xeon Platinum 8488C).", "Together these used 43 vCPU-minutes."]}}